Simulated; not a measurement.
{"formula": "V4SiSe8", "space_group": "F-43m", "property": "magnetic moments under pressure", "method": {"name": "r²SCAN, from cells of slightly less and more volume with the shape and atoms relaxed, at 0 K", "program": "dft", "known_error": "In our tests of r²SCAN on three strongly magnetic metals, the net moment's fall with pressure was within 12% of the measured one in two of them, but three times too small in YFe₂, and in 29 crystals whose d ln m/d ln V was 1 or more, another meta-GGA found no magnetic order in half, and typically differed by a factor of two in the rest."}, "notes": ["The remaining notes are on the crystal's structure and ground state.", "r²SCAN can give a metal moments that are too large, or that the real one lacks, and can choose the wrong order."], "caution": "The crystal's structure or ground state is in some doubt; see the notes after the results.", "structure": {"cell": {"a": 10.255}, "sites": [["V", "16e", 0.3931, 0.3931, 0.3931], ["Si", "4a", 0, 0, 0], ["Se", "16e", 0.1318, 0.1318, 0.1318], ["Se", "16e", 0.6286, 0.6286, 0.6286]], "relaxed_in": "r²SCAN", "starting_structure": "a calculated one, made by putting other elements into a structure from the Materials Project or the Crystallography Open Database and relaxing it with the learned potential PET-OMat"}, "values": {"log_moment_slope_with_log_volume": 0.88, "hydrostatic_bulk_modulus_GPa": 56.3}, "ground_state": {"method": "r²SCAN", "program": "dft", "energy_above_hull_meV_per_atom": 40, "magnetic_order": "antiferromagnetic"}, "notes_on_the_results": {"notes": ["With 2% less and more volume (steps of 0.02 in ln V), and the shape and atoms relaxed, in the same magnetic order, the pressure changes by +1.18 and −1.08 GPa, which is a bulk modulus of 56.3 GPa.", "The integral of the spin density's size, which is 0.65 μB per atom, changes by −1.86% when squeezed and by +1.64% when stretched, so d ln m/d ln V is 0.88.", "The remaining notes are on the crystal's structure and ground state.", "In its magnetic order, a distortion strains the crystal by up to 1.0% and shifts atoms by up to 0.04 Å, which is averaged out in the structure that is given.", "The ground state's bands, in r²SCAN, touch or overlap only slightly, and that functional can close a real gap."]}, "run_times": {"this_property": ["r²SCAN relaxation in a fixed cell, 7 runs (26 atoms, 245 k-points, spin-polarised): from 70 s (1 step) to 4.5 min (6 steps) on 16 vCPUs (AMD EPYC), summing to 16 min."]}}